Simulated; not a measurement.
{"formula": "Ti6Pb2O", "space_group": "P-3m1", "property": "orbital make-up of the electronic states", "method": {"name": "r²SCAN, with Löwdin's projections of the states", "program": "our DFT code", "known_error": "In our tests on 61 crystals, our DFT code and VASP agreed within 0.05 eV on a centre and 1 point on a share nine times in ten, but another choice of orbitals often changes a share by 10 to 60% of itself, and typically moves a centre by 0.1 eV, or by 0.3 for an early metal's d and 0.7 for a metal's p."}, "notes": ["Our DFT code projects the states on free atoms' orbitals, made orthogonal by Löwdin's method, and our own script averages over energy, so counts and shares are approximate.", "A shell's centre is the mean energy of the middle 80% of its filled states, over all its element's atoms, and its marks are the means around their 10% and 90% points. Its count includes its share of the bonds, so a formally empty shell has one too.", "What a shell has below the lowest energy that is counted, as in the 2s bands of N, O and F, is left out, so its count can be short.", "Energies are from the Fermi level, and states are counted down to −12 eV, or −17 for Pb 6s. A shell may have gaps between its marks, so its centre is a mean and needn't be a level. Weight in a distant band can pull a mark far out, and the centre too.", "Densities of states are of both spins, and are converged to about 5%, except beside narrow peaks and in dips. Those at the Fermi level are averaged over about 0.1 eV, so beside a steep edge they take in its tail.", "The rest of the states lies in shells that aren't named, such as most elements' outer s, or in no orbital, as between the atoms. Most metals' empty p shells aren't projected on, so their neighbours' counts and shares take in part of that weight.", "These states are calculated without spin–orbit coupling, which would split Pb 6p."], "caution": "The crystal's structure or ground state is in some doubt; see the notes after the results.", "values": {"filled_shells": {"Ti 3d": {"electrons_per_atom": 2.9, "centre_eV": -1.35, "lower_mark_eV": -4.8, "upper_mark_eV": -0.2}, "Pb 6s": {"electrons_per_atom": 1.5, "centre_eV": -9.77, "lower_mark_eV": -10.5, "upper_mark_eV": -7.5}, "Pb 6p": {"electrons_per_atom": 3.3, "centre_eV": -3.14, "lower_mark_eV": -4.6, "upper_mark_eV": -1.7}, "O 2p": {"electrons_per_atom": 4.9, "centre_eV": -7.55, "lower_mark_eV": -7.7, "upper_mark_eV": -6.5}}, "states_at_the_fermi_level_per_eV_per_atom": 0.77, "mean_states_per_eV_per_atom_in_ranges_from_the_fermi_level": {"−1.5 to 0 eV": 0.9, "−0.3 to 0 eV": 0.96, "0 to 0.3 eV": 0.74, "0 to 1.5 eV": 0.82}, "shares_at_the_fermi_level_percent": {"Ti 3d": 90, "Pb 6p": 4, "O 2p": 1, "the rest": 5}, "states_at_the_fermi_level_per_eV_per_atom_of_its_element": {"Ti 3d": 1.03, "Pb 6s": 0.01, "Pb 6p": 0.13, "O 2p": 0.052}}, "structure": {"cell": {"a": 5.992, "c": 4.808}, "sites": [["Ti", "6i", 0.1612, 0.8388, 0.2655], ["Pb", "2d", "1/3", "2/3", 0.7626], ["O", "1a", 0, 0, 0]], "relaxed_in": "r²SCAN", "starting_structure": "a calculated one from the Open Quantum Materials Database"}, "ground_state": {"method": "r²SCAN", "program": "our DFT code", "energy_above_hull_meV_per_atom": 0, "magnetic_order": "antiferromagnetic", "kind_of_order_is_decided_in_this_method": false}, "notes_on_the_results": {"notes": ["Within 1.5 eV of the Fermi level the density of states, per eV and atom and averaged over about 0.1 eV, is highest (1.53) at −0.90 eV. It stays above half of that from −1.13 to −0.03 eV. Within 1.5 eV of the Fermi level it is lowest (0.12) at −1.45 eV.", "The remaining notes are on the crystal's structure and ground state.", "The magnetic order is undecided, since the lowest states are too close to rank with confidence. DFT often gives a metal weak moments that the real one lacks, so this one's may not be real.", "In its magnetic order, a distortion strains the crystal by up to 0.4% and shifts atoms by up to 0.03 Å, which is averaged out in the structure that is given."]}, "run_times": {"this_property": ["Our DFT code, r²SCAN single point with density of states (9 atoms, 392 k-points, 2,366-point k-mesh for the density of states, spin-polarised): 3.4 min on 16 vCPUs (AMD EPYC)."]}}